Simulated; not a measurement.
{"formula": "CuC10N2H8Cl4", "space_group": "P-1", "property": "electric field gradients and quadrupole couplings", "method": {"name": "r²SCAN+rVV10", "program": "dft", "known_error": "In our tests on 74 crystals, none a known magnet or with a U, 83 quadrupole couplings lay typically 10% from the measured ones, but small ones can be far off, and in four salts with nearly degenerate d orbitals Fe's Mössbauer splittings were mostly 1.6 to 3 times too large."}, "notes": ["The gradients are for atoms at rest. Vzz is the tensor's principal value of largest size. A coupling is the size of eQVzz/h, for the isotope's tabulated quadrupole moment Q (Stone, IAEA, INDC(NDS)-0833, 2021). A site's number counts its element's sites in the structure's order.", "The gradients are those of the magnetic state, whose order, uneven filling of the orbitals or slight distortion can give a site a gradient or an asymmetry that the structure's symmetry forbids. Where it makes a site's atoms differ, the largest is given. An NQR line leaves out the hyperfine field of that order, which would split it.", "Our tests had no ²H, and no ¹⁴N in a molecule. Where water or a CH₃, NH₃ or NH₄ group turns, a measured coupling is an average, and can be far smaller.", "The remaining notes are on the crystal's structure and ground state.", "r²SCAN binds monovalent Cu in halides too weakly against divalent Cu and the metal, by 0.3 to 0.5 eV for each Cu atom in our tests against measurement. So it makes the real CuCl, CuBr and CuI unstable, and halides with less Cu too stable.", "Without a U, the gap in r²SCAN+rVV10 of a compound with moments on an open d shell can be several times too narrow.", "r²SCAN+rVV10 can choose the wrong magnetic order, or give one to a crystal that really has none."], "caution": "Some of these results are doubtful; see the notes after them.", "values": {"sites": {"N": {"Vzz_1e21_V_per_m2": -5.55, "asymmetry": 0.08, "isotope": "14N", "quadrupole_coupling_size_MHz": 2.74, "highest_NQR_line_MHz": 2.11}, "H1": {"Vzz_1e21_V_per_m2": 2.75, "asymmetry": 0.07, "isotope": "2H", "quadrupole_coupling_size_MHz": 0.19, "highest_NQR_line_MHz": 0.146}, "H2": {"Vzz_1e21_V_per_m2": 2.77, "asymmetry": 0.07, "isotope": "2H", "quadrupole_coupling_size_MHz": 0.192, "highest_NQR_line_MHz": 0.147}, "H3": {"Vzz_1e21_V_per_m2": 2.78, "asymmetry": 0.09, "isotope": "2H", "quadrupole_coupling_size_MHz": 0.192, "highest_NQR_line_MHz": 0.148}, "H4": {"Vzz_1e21_V_per_m2": 2.9, "asymmetry": 0.07, "isotope": "2H", "quadrupole_coupling_size_MHz": 0.201, "highest_NQR_line_MHz": 0.154}, "Cu": {"Vzz_1e21_V_per_m2": -9.87, "asymmetry": 0.11, "Vzz_axis": "at 89° to its shortest bond (to N)", "isotope": "63Cu", "quadrupole_coupling_size_MHz": 52.5, "highest_NQR_line_MHz": 26.3}, "C1": {"Vzz_1e21_V_per_m2": 2.77, "asymmetry": 0.37}, "C2": {"Vzz_1e21_V_per_m2": 3.2, "asymmetry": 0.89}, "C3": {"Vzz_1e21_V_per_m2": 3.21, "asymmetry": 0.86}, "C4": {"Vzz_1e21_V_per_m2": -3.97, "asymmetry": 0.24}, "C5": {"Vzz_1e21_V_per_m2": 2.27, "asymmetry": 0.22}, "Cl1": {"Vzz_1e21_V_per_m2": 34.9, "asymmetry": 0.15, "isotope": "35Cl", "quadrupole_coupling_size_MHz": 69.0, "highest_NQR_line_MHz": 34.7}, "Cl2": {"Vzz_1e21_V_per_m2": 11.5, "asymmetry": 0.43, "isotope": "35Cl", "quadrupole_coupling_size_MHz": 22.7, "highest_NQR_line_MHz": 11.7}}}, "structure": {"cell": {"a": 3.723, "b": 7.632, "c": 11.417, "alpha": 72.32, "beta": 90.36, "gamma": 86.35}, "sites": [["N", "2i", 0.0177, 0.9039, 0.8555], ["H", "2i", 0.022, 0.4975, 0.2069], ["H", "2i", 0.1374, 0.3506, 0.0426], ["H", "2i", 0.1608, 0.1521, 0.7388], ["H", "2i", 0.2971, 0.0292, 0.5651], ["Cu", "1a", 0, 0, 0], ["C", "2i", 0.0266, 0.6461, 0.7775], ["C", "2i", 0.0376, 0.273, 0.1307], ["C", "2i", 0.1268, 0.0092, 0.7469], ["C", "2i", 0.1578, 0.7544, 0.6678], ["C", "2i", 0.2027, 0.9396, 0.6503], ["Cl", "2i", 0.2682, 0.6575, 0.5531], ["Cl", "2i", 0.4133, 0.7661, 0.1023]], "relaxed_in": "r²SCAN+rVV10", "starting_structure": "a measured one from the Crystallography Open Database"}, "ground_state": {"method": "r²SCAN+rVV10", "program": "dft", "energy_above_hull_meV_per_atom": 285, "magnetic_order": "antiferromagnetic"}, "notes_on_the_results": {"notes": ["By Löwdin's projections, Cu's d orbitals hold 9.37 electrons, and dxy + dx²−y² − (dxz + dyz)/2 − dz² is −0.54, with z along the axis of Vzz. These counts move charge from anions to cations, so they compare only between sites with like neighbours, and to about 0.03 electron. A positive imbalance makes Vzz more positive, but uneven p orbitals, which aren't counted, often outweigh it.", "Where the asymmetry is near 1, Vzz's sign and axis say little.", "The remaining notes are on the crystal's structure and ground state.", "Its volume ends 6% smaller than in the measured structure from which it began. The calculation leaves out thermal and zero-point expansion."]}, "run_times": {"this_property": ["r²SCAN+rVV10 single point with electric field gradients (50 atoms, 72 k-points, spin-polarised): 96 s on 16 vCPUs (AMD EPYC).", "r²SCAN+rVV10 single point (50 atoms, 72 k-points, spin-polarised): 1.9 min on 16 vCPUs (AMD EPYC).", "Together these used 56 vCPU-minutes."]}}